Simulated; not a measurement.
{"subject": "a clean grain boundary", "material": "Mo (bcc)", "boundary": "Σ11 (554)/(-1-18)[1-10] asymmetric tilt boundary", "method": "Plane-wave PAW DFT in our DFT code, at 0 K, without vibrations or spin–orbit coupling. The cell is a periodic bicrystal of 66 atoms, with two equivalent boundaries about 13 Å apart. r²SCAN relaxed its atoms (to 0.01 eV/Å, from a shaken start in place of the program's test for saddles) and its third vector, with the other two held at r²SCAN's bulk lattice. The boundary's energy is the bicrystal's excess over the perfect crystal, on the same k-points in the plane. The work of separation is the energy to part one boundary into two faces in the same repeat, so it has no plastic work and no larger reconstruction. The faces are as the cut leaves them, and may keep part of the boundary. r²SCAN relaxed the faces on a coarser mesh, and their energy is on the bicrystal's. The values in PBEsol and RPBE are single points on r²SCAN's structures, scaled evenly to each method's own bulk volume. The bicrystal's mesh has 80 k-points, a Gaussian smearing of 0.15 eV is extrapolated to none, and the smooth cutoff's middle is 450 eV in r²SCAN, 450 eV in PBEsol and 450 eV in RPBE. The search for lower electronic states was on for these energies.", "search": "Potentials only proposed the structures. 2,926 trials, many with annealing, varied the grains' slide and the boundary's number of atoms, in repeats of up to 2 coincidence cells. Most ran on the learned potential NEP89, and the learned potential PET-MAD ranked the best. The first two searches, which were independent, ended on the same energy. r²SCAN relaxed 5 candidates, and this is the lowest that ended soundly, or the simplest within 0.003 J/m² plus 0.7% of it. The cut is the weakest that the potential found among 46 flat and wavy ones, with the two weakest compared in r²SCAN.", "lab_check": "This sort missed its lab check, of clean boundaries in metals. The median of three of our higher-energy boundaries stood for a polycrystal. The energies were measured hot, and ours are at 0 K. Works of separation are unchecked.", "our_tests": "These are of samples from all our crystals. Of 62 boundaries searched again, about three times as long and from other seeds, 4 fell by 3 to 5% in energy and no other by over 1%. In 30, grains 1.7 times as thick changed the energy by 1.3% on average (at most 6.5%), and the excess volume by 0.03 Å (10% of its mean). Relaxing 13 again, with no symmetry and the program's own tolerances and test for saddles, left 12 within 0.5%, while one grain of the other transformed. On six, VASP's r²SCAN was within 3% of our DFT code's in the work of separation, and in the energy within 4%, or 0.003 J/m² for a twin of 0.02.", "geometry": {"disorientation_deg": 50.5, "lower_grain's_directions": {"x": "[1-10]", "y": "[22-5]"}, "r²SCAN_lattice_constants_A": [3.151, 3.151, 3.151], "in_series": ["the misorientation of the (113) twin, on other planes through [1-10], at 35.3° (the plane's inclination to (113))"]}, "boundary_energy_J_m2": {"r²SCAN": 2.152, "PBEsol": 2.106, "RPBE": 1.925}, "work_of_separation_J_m2": {"r²SCAN": 4.54, "PBEsol": 4.84, "RPBE": 3.9}, "agreement": "The methods agree on the sign of the boundary's energy, and span 11% of r²SCAN's value. The methods agree on the sign of the work of separation, and span 21% of r²SCAN's value.", "r²SCAN_form": {"about": "A bond joins atoms within 3.8 Å. An atom is disturbed if its nearest shells, of twelve or more atoms, lie, as a root mean square, over a tenth of the shortest bond from their places in either grain. A hole's radius is the distance from its middle to the nearest nucleus. Counts are for one boundary.", "excess_volume_A3_per_A2": 0.28, "repeat_in_coincidence_cells": 1, "repeat's_area_A2": 40.3, "the_boundary's_plane_is": "no mirror or glide plane", "disturbed_atoms_per_nm2": 32.2, "net_bonds_missing_per_nm2": 12.4, "bonds_cut_in_separation_per_nm2": 54.6, "shortest_distances_A": {"bicrystal": {"Mo–Mo": 2.4}, "bulk": {"Mo–Mo": 2.73}}, "roomiest_hole's_radius_A": {"bicrystal": 2.19, "bulk": 1.76}}, "r²SCAN_sites": {"about": "The 12 most disturbed of the boundary's unlike sites, and then the bulk's.", "columns": ["element", "height_over_the_boundary_A", "in_each_repeat", "bonds", "shortest_bond_A", "mean_bond_A", "voronoi_volume_A3", "bader_charge_e"], "rows": [["Mo", 0.65, 1, 12, 2.51, 2.88, 16.4, -0.06], ["Mo", -0.33, 1, 12, 2.4, 2.89, 15.8, -0.17], ["Mo", -0.55, 1, 12, 2.59, 2.85, 15.9, -0.1], ["Mo", -0.67, 1, 15, 2.68, 3.08, 18.7, 0.15], ["Mo", 1.89, 1, 13, 2.4, 2.92, 15.6, -0.06], ["Mo", 0.94, 1, 13, 2.64, 2.95, 16.8, 0.05], ["Mo", -1.84, 1, 12, 2.51, 2.85, 15.7, -0.14], ["Mo", -1.38, 1, 13, 2.58, 2.9, 15.5, -0.12], ["Mo", 1.04, 1, 16, 2.79, 3.11, 18.6, 0.16], ["Mo", 2.11, 1, 13, 2.64, 2.9, 16.2, -0.02], ["Mo", -2.4, 1, 14, 2.69, 2.99, 17.2, 0.09], ["Mo", 2.68, 1, 14, 2.66, 2.96, 16.5, 0.02], ["Mo", "bulk", null, 14, 2.73, 2.91, 15.6, 0.0]]}, "r²SCAN_other_forms": [{"repeat_in_coincidence_cells": 1, "boundary_energy_J_m2": 2.228, "excess_volume_A3_per_A2": 0.28}, {"repeat_in_coincidence_cells": 2, "boundary_energy_J_m2": 2.24, "excess_volume_A3_per_A2": 0.24}], "r²SCAN_structure": {"about": "The relaxed bicrystal, in Cartesian Å. One boundary lies at z = 13.08, and the other at about 1.", "cell": [[4.456, 0.0, 0.0], [-2.228, 9.05, 0.0], [0.0, -1.229, 26.152]], "atoms": ["Mo 2.23 5.33 0.11", "Mo 2.23 8.46 1.09", "Mo 2.23 3.03 1.31", "Mo 0.00 7.01 1.43", "Mo 0.00 1.77 2.13", "Mo 2.23 5.66 2.60", "Mo 2.23 0.40 2.85", "Mo 0.00 4.25 3.16", "Mo 2.23 8.09 3.66", "Mo 2.23 2.88 4.04", "Mo 0.00 6.72 4.38", "Mo 0.00 1.52 4.79", "Mo 2.23 5.34 5.17", "Mo 2.23 0.13 5.56", "Mo 0.00 3.99 5.93", "Mo 2.23 7.82 6.33", "Mo 2.23 2.60 6.72", "Mo 0.00 6.45 7.11", "Mo 0.00 1.23 7.50", "Mo 2.23 5.06 7.90", "Mo 2.23 -0.13 8.28", "Mo 0.00 3.71 8.66", "Mo 2.23 7.53 9.04", "Mo 2.23 2.33 9.46", "Mo 0.00 6.17 9.80", "Mo 0.00 0.96 10.17", "Mo 2.23 4.80 10.67", "Mo 2.23 -0.40 10.99", "Mo 0.00 3.39 11.24", "Mo 2.23 7.28 11.70", "Mo 2.23 2.03 12.41", "Mo 0.00 6.02 12.53", "Mo 0.00 0.59 12.74", "Mo 0.00 3.72 13.73", "Mo 2.23 5.93 14.02", "Mo 0.00 8.37 14.11", "Mo 0.00 1.50 14.96", "Mo 2.23 3.57 15.19", "Mo 0.00 5.82 15.54", "Mo 2.23 8.01 15.76", "Mo 2.23 1.14 16.35", "Mo 0.00 3.38 16.78", "Mo 2.23 5.57 17.08", "Mo 0.00 7.75 17.40", "Mo 0.00 0.86 17.91", "Mo 2.23 3.09 18.26", "Mo 0.00 5.29 18.64", "Mo 2.23 7.49 18.96", "Mo 2.23 0.61 19.43", "Mo 0.00 2.81 19.82", "Mo 2.23 5.02 20.16", "Mo 0.00 7.21 20.55", "Mo 0.00 0.33 21.02", "Mo 2.23 2.53 21.35", "Mo 0.00 4.73 21.72", "Mo 2.23 6.96 22.08", "Mo 2.23 0.07 22.59", "Mo 0.00 2.25 22.91", "Mo 2.23 4.44 23.21", "Mo 0.00 6.68 23.64", "Mo 0.00 -0.19 24.22", "Mo 2.23 2.00 24.45", "Mo 0.00 4.25 24.80", "Mo 2.23 6.32 25.02", "Mo 2.23 -0.54 25.87", "Mo 0.00 1.89 25.97"]}, "run_times": ["search for the boundary's low forms, on the learned potential NEP89 (in LAMMPS) and the learned potential PET-MAD, 2 runs: 770 to 916 s each on 16 vCPUs (AMD EPYC).", "r²SCAN relaxation of the bulk, in our DFT code (1 atoms): 12 s on 16 vCPUs (AMD EPYC).", "r²SCAN relaxation of one form of the boundary, with single points of it and of the perfect crystal, in our DFT code, 3 runs (66 to 67 atoms): 238 to 367 s each on 16 vCPUs (AMD EPYC).", "r²SCAN relaxation of one form of the boundary, with single points of it and of the perfect crystal, in our DFT code, 2 runs (132 to 134 atoms): 369 to 407 s each on 32 vCPUs (AMD EPYC).", "r²SCAN single points of the bicrystal and the perfect crystal, in our DFT code, 2 runs (66 to 67 atoms): 924 to 2,455 s each on 16 vCPUs (AMD EPYC).", "search for the weakest cut, on the learned potential PET-MAD (66 atoms): 97 s on 16 vCPUs (AMD EPYC).", "r²SCAN relaxation and single point of the cleaved cell, in our DFT code, 2 runs (66 atoms): 1,255 to 1,438 s each on 16 vCPUs (AMD EPYC).", "PBEsol relaxation of the bulk, in our DFT code (1 atoms): 13 s on 16 vCPUs (AMD EPYC).", "PBEsol single points of the bicrystal and the perfect crystal, in our DFT code (66 atoms): 353 s on 16 vCPUs (AMD EPYC).", "PBEsol single point of the cleaved cell, in our DFT code (66 atoms): 464 s on 16 vCPUs (AMD EPYC).", "RPBE relaxation of the bulk, in our DFT code (1 atoms): 13 s on 16 vCPUs (AMD EPYC).", "RPBE single points of the bicrystal and the perfect crystal, in our DFT code (66 atoms): 354 s on 16 vCPUs (AMD EPYC).", "RPBE single point of the cleaved cell, in our DFT code (66 atoms): 502 s on 16 vCPUs (AMD EPYC).", "r²SCAN single points of the bicrystal and the perfect crystal, in our DFT code (134 atoms): 1,640 s on 32 vCPUs (AMD EPYC)."]}